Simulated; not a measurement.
{"material": "Fe(110) on Ta₂O₅(110) (B-type pentoxide structure)", "family": "metal films on oxides and halides", "design": {"metal": "Fe(110)", "substrate": "Ta2O5(110)"}, "interface": "Fe(110) on Ta₂O₅(110) (B-type pentoxide structure)", "metal_structure": "bcc", "model": "A clean film on a clean face, at 0 K. It is strained to a common cell with at least six of its atoms to a layer, and never to a smaller one or a multiple of that, even where the two lattices match, so it usually meets the face at many different sites. The work of adhesion is the work to part them, or twice the metal's surface energy if that is less. The contact angle follows from it by the Young–Dupré equation.", "method": "r²SCAN+rVV10 with PAW at 450 eV, in the DFT code. The learned potential PET-MAD searched for the face's reconstruction and the film's placing, and DFT relaxed the lowest that it found, with the ceramic's lower half held and the film's outer layers rigid. There is no dipole correction. Each material's crystal and surface energy, and an insulator's band edges, were calculated once beforehand, and aren't among this design's timed runs.", "check_against_measurements": {"summary": "The work of adhesion was compared with published wetting, mostly read at second hand (Harding 1970, Ogino 1973, Li 1992, Gladkikh 2015, and others). Nearly all is of liquid drops, whose works were divided by 0.78, the median ratio of the liquids' measured tensions to the calculated surface energies. On 46 pairs, changes were 0.73 J/m² off, against 0.84 for predicting none, but changes of substrate alone were no better than predicting none, and Fe, Co and Ni on silica came out about 1 J/m² too low. So the least change is supported only for a change of metal. A single contact angle, fitted to all pairs, does better, at 0.60. Pairs that reacted in the laboratory were left out, though some are allowed here, such as Ti on MgO. The angle was not scored, and the height and the barrier are unchecked. Three pairs that were found later, on Y₂O₃ and BaTiO₃, were missed by 0.4 to 0.6 J/m², and leave those figures nearly as they are. Only 16 of the listed crystals were compared, so the rest are unchecked, as are films of Sb, Bi and compounds.", "properties": {"work of adhesion": {"bar": "missed, with an error in a change of 0.73 J/m² where at most 0.45 was allowed, and 73% of signs right where 80% were needed", "least_change_taken_as_resolved": "0.8 J/m²"}}, "failed": {"a work of adhesion's change between two substrates": "an error in a change of 0.68 J/m², against a bar of 0.45 and 0.60 for predicting no change"}}, "warnings": ["PET-MAD has no spin and distorts iron films, so this placing is little better than random. A defect left in the film can lower the work by about 0.25 J/m².", "The pair was screened for reactions by a potential with no spin, which can miss this metal's.", "There is no Hubbard U, and no spin unless the metal is a magnet, so electrons that pass to the oxide's cations are poorly described."], "work_of_adhesion_J_per_m2": 1.56, "work_to_part_J_per_m2": 1.56, "work_to_part_before_sides_relax_J_per_m2": 2.43, "work_to_part_by_PET_MAD_J_per_m2": 1.41, "given_back_as_sides_relax_J_per_m2": {"film": 0.19, "ceramic": 0.68}, "contact_angle_degrees": 117, "metal_surface_energy_J_per_m2": 2.84, "ceramic_surface_energy_mean_of_both_faces_J_per_m2": 1.43, "first_layer_above_highest_ceramic_atom_angstrom": 1.76, "first_layer_to_nearest_ceramic_atom": {"Fe–O": {"least_angstrom": 2.06, "mean_angstrom": 2.46, "film_atoms": 13, "film_atoms_near_the_least": 8, "near_means_within_angstrom": 0.35}, "Fe–Ta": {"least_angstrom": 2.38, "mean_angstrom": 3.08, "film_atoms": 13, "film_atoms_near_the_least": 2, "near_means_within_angstrom": 0.35}}, "in_the_top_angstrom_of_a_cell_of_the_bare_face": "2 O and 1 Ta", "area_angstrom2": 73.3, "film_principal_strains": [0.0065, -0.0273], "angle_as_laid_between_film_shortest_in_plane_bond_and_face_shortest_repeat_degrees": 11.9, "k_mesh": [4, 3, 1], "electron_barrier_with_HSE06_edges_eV": 1.29, "ceramic_HSE06_gap_on_its_mesh_eV": 4.79, "barrier_range_over_the_middle_atoms_eV": 0.86, "barrier_definition": "The bulk's HSE06 conduction edge, lined up on the electrostatic potential at the slab's middle atoms, less the slab's r²SCAN+rVV10 Fermi level. The range is the span of those atoms' line-ups. That span is between single sites of a thin, relaxed slab, and isn't the mean's error. In 173 test designs the innermost atoms alone moved the mean by at most about 0.25 eV.", "bulk_HSE06_and_r2SCAN_edges_seconds_on_16_CPUs": 100, "crystals": ["Ta₂O₅ is indexed in C2/c, with a = 12.782 Å, b = 4.846 Å, c = 5.512 Å, β = 104.2°, as DFT relaxed it. It started from the Crystallography Open Database's entry 1528678, of Nb2O5, which PET-MAD relaxed first."], "structure_relaxed_by_PET_MAD": {"cell_angstrom": [[-1.569, 6.652, 0.0], [-11.024, 0.0, 0.0], [0.0, 0.0, 26.644]], "elements": ["O", "O", "Ta", "Ta", "O", "O", "O", "O", "O", "O", "Ta", "Ta", "O", "O", "O", "O", "Ta", "Ta", "O", "O", "O", "O", "O", "O", "Ta", "Ta", "O", "O", "O", "O", "Ta", "Ta", "O", "O", "O", "O", "O", "O", "Ta", "Ta", "O", "O", "O", "O", "Ta", "Ta", "O", "O", "O", "O", "O", "O", "Ta", "Ta", "O", "O", "Fe", "Fe", "Fe", "Fe", "Fe", "Fe", "Fe", "Fe", "Fe", "Fe", "Fe", "Fe", "Fe", "Fe", "Fe", "Fe", "Fe", "Fe", "Fe", "Fe", "Fe", "Fe", "Fe", "Fe", "Fe", "Fe", "Fe", "Fe", "Fe", "Fe", "Fe", "Fe", "Fe", "Fe", "Fe", "Fe", "Fe", "Fe", "Fe", "Fe", "Fe", "Fe", "Fe", "Fe", "Fe", "Fe", "Fe", "Fe", "Fe", "Fe", "Fe", "Fe"], "positions_angstrom": [[-5.786, 4.627, 5.5], [-11.299, 4.627, 5.5], [-5.298, 2.833, 6.097], [-10.811, 2.833, 6.097], [-5.236, 0.993, 5.628], [-10.748, 0.993, 5.628], [-2.788, 0.576, 6.55], [-8.3, 0.576, 6.55], [-3.614, 3.075, 6.663], [-9.126, 3.075, 6.663], [-6.004, 6.116, 6.748], [-11.517, 6.116, 6.748], [-0.954, 2.713, 7.479], [-6.466, 2.713, 7.479], [-2.007, 5.5, 7.644], [-7.52, 5.5, 7.644], [-2.618, 1.831, 7.968], [-8.13, 1.831, 7.968], [-4.816, 5.204, 8.106], [-10.328, 5.204, 8.106], [-4.42, 0.964, 8.439], [-9.932, 0.964, 8.439], [-1.63, 0.627, 9.082], [-7.142, 0.627, 9.082], [-3.31, 5.169, 9.203], [-8.822, 5.169, 9.203], [-2.947, 3.295, 9.241], [-8.459, 3.295, 9.241], [-5.61, 3.081, 10.291], [-11.136, 2.993, 10.4], [-5.402, 1.252, 10.118], [-10.89, 1.157, 10.189], [-1.514, 5.603, 10.367], [-7.044, 5.644, 10.303], [-4.263, 5.378, 10.982], [-9.78, 5.279, 10.96], [-3.825, 1.23, 11.127], [-9.36, 1.044, 11.266], [-6.136, 4.523, 11.544], [-11.665, 4.446, 11.585], [-1.098, 0.881, 11.693], [-6.561, 0.856, 11.65], [-2.161, 3.669, 12.296], [-7.624, 3.504, 12.048], [-2.73, 0.308, 12.376], [-8.08, 0.107, 12.37], [-5.206, 3.509, 13.297], [-10.546, 3.092, 13.367], [-5.958, 5.907, 12.888], [-11.307, 5.613, 13.09], [-3.35, 5.738, 13.681], [-8.722, 5.408, 13.49], [-3.42, 3.725, 13.776], [-8.751, 3.426, 13.6], [-3.001, 1.697, 13.8], [-8.102, 1.429, 13.818], [-7.19, 10.236, 15.374], [-5.754, 8.057, 15.375], [-4.142, 6.075, 15.417], [-4.722, 10.663, 16.143], [-9.736, 9.936, 15.884], [-8.222, 7.946, 15.419], [-6.611, 5.83, 15.307], [-12.199, 9.326, 15.486], [-10.535, 7.437, 15.435], [-10.531, 12.183, 15.387], [-3.494, 8.609, 15.491], [-12.91, 6.742, 15.435], [-12.883, 11.732, 15.203], [-6.897, 11.843, 17.211], [-5.924, 9.45, 17.296], [-4.468, 7.577, 17.25], [-2.878, 5.842, 17.339], [-9.263, 11.578, 17.274], [-8.175, 9.216, 17.324], [-6.832, 7.178, 17.212], [-11.593, 11.011, 17.109], [-10.769, 8.631, 17.331], [-9.199, 6.837, 17.263], [-13.818, 10.341, 17.117], [-13.074, 8.131, 17.268], [-11.565, 6.244, 17.225], [-6.954, 10.298, 19.126], [-5.624, 8.251, 19.126], [-4.293, 6.204, 19.126], [-4.531, 10.81, 19.126], [-9.378, 9.786, 19.126], [-8.047, 7.74, 19.126], [-6.717, 5.693, 19.126], [-11.801, 9.275, 19.126], [-10.471, 7.228, 19.126], [-10.708, 11.833, 19.126], [-3.2, 8.763, 19.126], [-12.894, 6.716, 19.126], [-13.132, 11.322, 19.126], [-6.408, 11.578, 21.144], [-5.077, 9.531, 21.144], [-3.747, 7.484, 21.144], [-2.416, 5.437, 21.144], [-8.832, 11.066, 21.144], [-7.501, 9.019, 21.144], [-6.17, 6.972, 21.144], [-11.255, 10.554, 21.144], [-9.924, 8.507, 21.144], [-8.594, 6.46, 21.144], [-13.678, 10.042, 21.144], [-12.348, 7.996, 21.144], [-11.017, 5.949, 21.144]]}, "structure_relaxed_by_DFT": {"cell_angstrom": [[-1.569, 6.652, 0.0], [-11.024, 0.0, 0.0], [0.0, 0.0, 26.644]], "elements": ["O", "O", "Ta", "Ta", "O", "O", "O", "O", "O", "O", "Ta", "Ta", "O", "O", "O", "O", "Ta", "Ta", "O", "O", "O", "O", "O", "O", "Ta", "Ta", "O", "O", "O", "O", "Ta", "Ta", "O", "O", "O", "O", "O", "O", "Ta", "Ta", "O", "O", "O", "O", "Ta", "Ta", "O", "O", "O", "O", "O", "O", "Ta", "Ta", "O", "O", "Fe", "Fe", "Fe", "Fe", "Fe", "Fe", "Fe", "Fe", "Fe", "Fe", "Fe", "Fe", "Fe", "Fe", "Fe", "Fe", "Fe", "Fe", "Fe", "Fe", "Fe", "Fe", "Fe", "Fe", "Fe", "Fe", "Fe", "Fe", "Fe", "Fe", "Fe", "Fe", "Fe", "Fe", "Fe", "Fe", "Fe", "Fe", "Fe", "Fe", "Fe", "Fe", "Fe", "Fe", "Fe", "Fe", "Fe", "Fe", "Fe", "Fe", "Fe", "Fe"], "positions_angstrom": [[-5.786, 4.627, 5.5], [-11.299, 4.627, 5.5], [-5.298, 2.833, 6.097], [-10.811, 2.833, 6.097], [-5.236, 0.993, 5.628], [-10.748, 0.993, 5.628], [-2.788, 0.576, 6.55], [-8.3, 0.576, 6.55], [-3.614, 3.075, 6.663], [-9.126, 3.075, 6.663], [-6.004, 6.116, 6.748], [-11.517, 6.116, 6.748], [-0.954, 2.713, 7.479], [-6.466, 2.713, 7.479], [-2.007, 5.5, 7.644], [-7.52, 5.5, 7.644], [-2.618, 1.831, 7.968], [-8.13, 1.831, 7.968], [-4.816, 5.204, 8.106], [-10.328, 5.204, 8.106], [-4.42, 0.964, 8.439], [-9.932, 0.964, 8.439], [-1.63, 0.627, 9.082], [-7.142, 0.627, 9.082], [-3.31, 5.169, 9.203], [-8.822, 5.169, 9.203], [-2.947, 3.295, 9.241], [-8.459, 3.295, 9.241], [-5.68, 3.034, 10.213], [-11.181, 2.966, 10.235], [-5.423, 1.202, 10.154], [-10.884, 1.129, 10.205], [-1.519, 5.61, 10.298], [-7.044, 5.644, 10.263], [-4.239, 5.378, 10.951], [-9.734, 5.278, 10.945], [-3.822, 1.239, 11.126], [-9.31, 1.097, 11.228], [-6.1, 4.496, 11.496], [-11.635, 4.394, 11.524], [-1.088, 0.881, 11.721], [-6.564, 0.825, 11.71], [-2.144, 3.657, 12.27], [-7.616, 3.576, 12.136], [-2.739, 0.345, 12.409], [-8.139, 0.082, 12.407], [-5.11, 3.385, 12.922], [-10.547, 3.212, 12.863], [-5.924, 5.875, 12.826], [-11.372, 5.724, 12.87], [-3.446, 5.756, 13.778], [-8.866, 5.384, 13.749], [-3.474, 3.728, 13.643], [-8.867, 3.37, 13.533], [-3.083, 1.647, 13.837], [-8.346, 1.339, 13.89], [-7.449, 10.132, 15.699], [-6.058, 8.088, 15.547], [-4.789, 5.842, 15.539], [-5.003, 10.55, 16.018], [-9.899, 9.746, 15.933], [-8.55, 7.773, 15.55], [-7.277, 5.547, 15.444], [-12.298, 9.176, 15.738], [-11.008, 7.164, 15.535], [-11.246, 11.703, 15.644], [-3.646, 8.637, 15.608], [-13.411, 6.502, 15.465], [-13.668, 11.134, 15.716], [-6.895, 11.425, 17.712], [-5.601, 9.298, 17.784], [-4.249, 7.296, 17.63], [-2.881, 5.32, 17.747], [-9.311, 10.981, 17.748], [-8.013, 8.857, 17.704], [-6.672, 6.81, 17.596], [-11.754, 10.43, 17.738], [-10.454, 8.342, 17.737], [-9.095, 6.344, 17.64], [-14.168, 9.865, 17.75], [-12.869, 7.816, 17.659], [-11.502, 5.818, 17.66], [-7.452, 10.146, 19.747], [-6.122, 8.099, 19.747], [-4.791, 6.052, 19.747], [-5.029, 10.658, 19.747], [-9.876, 9.634, 19.747], [-8.545, 7.588, 19.747], [-7.214, 5.541, 19.747], [-12.299, 9.123, 19.747], [-10.969, 7.076, 19.747], [-11.206, 11.681, 19.747], [-3.698, 8.611, 19.747], [-13.392, 6.564, 19.747], [-13.63, 11.169, 19.747], [-6.906, 11.425, 21.766], [-5.575, 9.378, 21.766], [-4.245, 7.332, 21.766], [-2.914, 5.285, 21.766], [-9.329, 10.914, 21.766], [-7.999, 8.867, 21.766], [-6.668, 6.82, 21.766], [-11.753, 10.402, 21.766], [-10.422, 8.355, 21.766], [-9.092, 6.308, 21.766], [-14.176, 9.89, 21.766], [-12.846, 7.843, 21.766], [-11.515, 5.796, 21.766]]}, "run_times": ["search of a film's placings with PET-MAD (108 atoms): 200 s on 16 vCPUs (AMD EPYC).", "r²SCAN+rVV10 relaxation of a slab (108 atoms): 2,610 s on 60 vCPUs (AMD EPYC).", "r²SCAN+rVV10 relaxation of a slab, 4 runs (52 to 56 atoms): 80 to 481 s each on 16 vCPUs (AMD EPYC, Intel Xeon).", "r²SCAN+rVV10 levels of a slab (108 atoms): 112 s on 60 vCPUs (AMD EPYC)."]}